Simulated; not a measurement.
{"formula": "K6BaBr8", "space_group": "Fm-3m", "property": "relaxed structure and formation energy", "method": {"name": "r²SCAN+rVV10", "program": "dft"}, "notes": ["A learned potential took the relaxation's first steps, and DFT finished it. No distortion of lower symmetry was looked for, except any that an order of spins or orbitals brings, so the crystal may be unstable against one.", "The hull is built from a list of measured and predicted phases of these elements, in the same method. Most of those were relaxed by a learned potential and then loosely by DFT, which in a few left the potential's cell as it was.", "A label such as Br1 counts that element's sites, in the structure's order.", "The formation energy is relative to bcc K, bcc Ba and solid Br₂.", "Our list of phases has no other structure of this formula, so none was compared.", "The gap of a halide in r²SCAN+rVV10 is typically 25 to 35% too narrow, by our tests."], "structure": {"cell": {"a": 13.147}, "sites": [["K", "24d", 0, 0.25, 0.25], ["Ba", "4a", 0, 0, 0], ["Br", "8c", 0.25, 0.25, 0.25], ["Br", "24e", 0.2422, 0, 0]], "relaxed_in": "r²SCAN+rVV10", "before_relaxation": {"source": "a calculated one from the Alexandria database", "space_group": "Fm-3m", "cell": {"a": 13.474}, "sites": [["K", "24d", 0, 0.25, 0.25], ["Ba", "4a", 0, 0, 0], ["Br", "8c", 0.25, 0.25, 0.25], ["Br", "24e", 0.2387, 0, 0]]}}, "values": {"formation_energy_eV_per_atom": -2.056, "energy_above_hull_meV_per_atom": 39, "cohesive_energy_eV_per_atom": 3.36, "band_gap_eV": 5.14, "gap_is_direct": true, "least_direct_gap_eV": 5.14, "density_g_per_cm3": 2.96, "volume_Å3_per_atom": 37.87, "magnetic_order": "none", "dimensions_of_bonding": 3, "is_polar": false, "nearest_neighbours_Å": {"Ba–Br": 3.18, "K–Br": 3.29}, "neighbours": {"K": "6 Br at 3.29 Å [KBr₆ octahedron, angles 86 to 94°]", "Ba": "6 Br at 3.18 Å [BaBr₆ octahedron]", "Br1": "6 K at 3.29 Å", "Br2": "1 Ba at 3.18 Å and 4 K at 3.29 Å"}, "lowest_mixture_of_other_formulas": [{"formula": "KBr", "space_group": "Fm-3m", "share_of_atoms": 0.8, "formation_energy_eV_per_atom": -1.979, "structure_is_from": "the Materials Project"}, {"formula": "BaBr2", "space_group": "Pnma", "share_of_atoms": 0.2, "formation_energy_eV_per_atom": -2.556, "structure_is_from": "the Materials Project"}], "energy_above_that_mixture_meV_per_atom": 39}, "notes_on_the_results": {"notes": ["The relaxed crystal is itself among the listed phases, one from Alexandria.", "No moments survive from a start with parallel spins.", "The band gap is direct, at Γ."], "on_the_method": {"known_error": "On compounds with a large volume per atom in our tests, it missed measured formation enthalpies by 0.06 eV per atom and volumes by 1.7% on average. Its competing phases and elements may have used any of our builds. Put on one zero, their energies agreed within 0.13 meV per atom in nine of ten, but about one magnetic run in fifty ended in another state."}}, "run_times": {"relaxation_and_ground_state": ["The learned potential PET-MAD, first guess at the structure, which DFT may not use (15 atoms): 15 s on 4 vCPUs (AMD EPYC).", "r²SCAN+rVV10 single point (15 atoms, 16 k-points, spin-polarised): 9 s on 4 vCPUs (Intel Xeon Platinum 8488C).", "r²SCAN+rVV10 relaxation, 2 runs (15 atoms): 9 s (4×4×4 k-mesh, 2 steps) and 12 s (16 k-points, 5 steps) on 4 vCPUs (AMD EPYC 9R45).", "r²SCAN+rVV10 single point with band energies, 2 runs (15 atoms, 16 k-points): 5 s (bands at 2 k-points) and 14 s (bands at 22 k-points) on 4 vCPUs.", "Together these used 4.3 vCPU-minutes."]}}